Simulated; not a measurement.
{"formula": "C16H14N8S2", "space_group": "P2_1/c", "property": "spin–orbit splittings at the band edges", "method": {"name": "r²SCAN with spin–orbit coupling", "program": "dft", "known_error": "In our tests on 11 semiconductors with no atom heavier than tellurium, r²SCAN's split-off energies were typically 5% under the measured ones (in Carrier and Wei, arXiv:cond-mat/0403409), while its gaps are usually too narrow, and its spin splittings have had only one test against measurement (Sakano et al., arXiv:1205.3005)."}, "notes": ["The bands, and so the gap, were made self-consistent with spin–orbit coupling, with no atom moved.", "The crystal has an inversion, which with time reversal keeps every level twofold, so no band's spins are split.", "Coordinates of k are in the reciprocal axes of the conventional cell.", "The remaining notes are on the crystal's structure and ground state.", "In a crystal of molecules, the gap in r²SCAN+rVV10 was typically 35 to 45% narrower than by G₀W₀ in our tests."], "structure": {"cell": {"a": 9.304, "b": 13.439, "c": 6.726, "beta": 102.26}, "sites": [["C", "4e", 0.0289, 0.0383, 0.4354], ["C", "4e", 0.1213, 0.5926, 0.6861], ["C", "4e", 0.3553, 0.6747, 0.6382], ["C", "4e", 0.3458, 0.2112, 0.7973], ["C", "4e", 0.4055, 0.7275, 0.1535], ["C", "4e", 0.3978, 0.114, 0.8125], ["C", "4e", 0.452, 0.5949, 0.6547], ["C", "4e", 0.4447, 0.21, 0.3143], ["H", "4e", 0.0515, 0.5559, 0.203], ["H", "4e", 0.0611, 0.1071, 0.5193], ["H", "4e", 0.2291, 0.226, 0.7722], ["H", "4e", 0.3272, 0.6669, 0.1393], ["H", "4e", 0.3209, 0.0526, 0.8028], ["H", "4e", 0.4107, 0.5194, 0.6371], ["H", "4e", 0.4039, 0.1344, 0.3025], ["N", "4e", 0.0201, 0.1103, 0.8881], ["N", "4e", 0.024, 0.188, 0.017], ["N", "4e", 0.1058, 0.7176, 0.4741], ["N", "4e", 0.2014, 0.658, 0.6019], ["S", "4e", 0.1961, 0.504, 0.8642]], "relaxed_in": "r²SCAN+rVV10", "starting_structure": "a measured one from the Crystallography Open Database"}, "values": {"r²SCAN_gap_without_the_coupling_eV": 3.63, "r²SCAN_gap_with_the_coupling_eV": 3.63, "valence_top_at": "Γ", "conduction_bottom_at": "zone-boundary point k = (0.5, 0, 0)", "valence_spin_splitting_meV": 0, "valence_spin_splitting_coefficient_α_eV_Å": 0, "conduction_spin_splitting_meV": 0, "conduction_spin_splitting_coefficient_α_eV_Å": 0}, "ground_state": {"method": "r²SCAN+rVV10", "program": "dft", "energy_above_hull_meV_per_atom": 294, "magnetic_order": "none"}, "notes_on_the_results": {"notes": ["Without the coupling, neither edge is a threefold level that lies clear of the other bands, so no split-off energy is given.", "The remaining notes are on the crystal's structure and ground state.", "Its volume ends 6% smaller and its cell's c ends 6% shorter than in the measured structure from which it began. The calculation leaves out thermal and zero-point expansion."]}, "run_times": {"this_property": ["r²SCAN single point, 2 runs (80 atoms): 18 s (48 k-points) and 22 s (12 k-points) on 16 vCPUs (Intel Xeon).", "r²SCAN single point with band energies, 3 runs (80 atoms, 12 k-points): from 10 s (bands at 14 k-points) to 22 s (bands at 57 k-points) on 16 vCPUs, summing to 50 s.", "r²SCAN+SOC single point with band energies (80 atoms, 12 k-points, with a search for the band edges over many further k-points): 45 s on 16 vCPUs (Intel Xeon).", "Together these used 36 vCPU-minutes."]}}